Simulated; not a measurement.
{"formula": "CsCr(SeO4)2", "space_group": "P-3", "property": "altermagnetism and spin splitting", "method": {"name": "r²SCAN", "program": "dft", "known_error": "Its classing of a given order agreed with a second analysis for all 137 antiferromagnets in our tests, so it is as sure as the calculated order and structure."}, "notes": ["These values belong to the calculated collinear order, which may well not be the real one, and another order would have others.", "The remaining notes are on the crystal's structure and ground state.", "r²SCAN can choose the wrong magnetic order, or give one to a crystal that really has none."], "caution": "The crystal's structure or ground state is in some doubt; see the notes after the results.", "values": {"is_altermagnet": false, "largest_spin_moment_within_a_sphere_μB": 2.41}, "structure": {"cell": {"a": 4.991, "c": 9.086}, "sites": [["Cs", "1a", 0, 0, 0], ["Cr", "1b", 0, 0, 0.5], ["Se", "2d", "1/3", "2/3", 0.3137], ["O", "2d", "1/3", "2/3", 0.1356], ["O", "6g", 0.0369, 0.3349, 0.3709]], "relaxed_in": "r²SCAN", "starting_structure": "a calculated one, made by putting other elements into a structure from the Materials Project or the Crystallography Open Database and relaxing it with the learned potential PET-OMat"}, "ground_state": {"method": "r²SCAN", "program": "dft", "energy_above_hull_meV_per_atom": 0, "magnetic_order": "antiferromagnetic"}, "notes_on_the_results": {"notes": ["In the calculated order, spins are opposed in 2/3 of the Cr–Cr pairs at 4.99 Å. The real crystal's pattern can be another.", "It isn't an altermagnet, since a translation takes one spin's atoms to the other's, which makes the two spins' bands the same at every k-point. None of the orders that were searched is one.", "The remaining notes are on the crystal's structure and ground state.", "Without a U, the gap in r²SCAN of a compound with moments on an open d shell can be several times too narrow."]}}